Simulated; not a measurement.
{"material": "amorphous SiO₂/largely crystalline HfO₂ with an oxide layer of 50% Dy and 50% Sn", "family": "dipole layers between amorphous silica and largely crystalline hafnia", "design": {"dopant": "Sn", "codopant": "Dy", "share": 50}, "added_cations_1e14_per_cm2": {"Dy": 3.63, "Sn": 3.63}, "method": "Learned potentials made this structure. NEP89 quenched the two films, and PET-MAD relaxed them, and then, with every mass set to 25 u, melted the middle of the stack at 5000 K, held it at 3200 K for 4.5 ps, cooled it to 1400 K in 9 ps and then to 100 K, and relaxed it. r²SCAN in our DFT code at 500 eV (PAW, Γ point, dipole correction) then relaxed it for up to 12 steps, towards 0.12 eV/Å. Atoms tagged 0 stayed where the potentials put them, and those tagged 2 moved as one body. The undoped stacks' and crystalline oxides' values were calculated beforehand in our DFT code, with the same PAW files. A threshold shift is the vacuum step of a blank, which is the same stack with a layer of HfO₂, less this stack's. The learned potential is poor for open 4f shells, so it melted Y in place of Dy, and only the DFT relaxation tells the two apart. There Dy is trivalent, with its 4f electrons held in the core, so their levels are left out of the gap.", "check_against_measurements": "This method missed its check: for six elements, differences between mean shifts were 0.32 V off, where 0.25 was allowed and predicting no change gives 0.44. That supports a large change's direction, and not its size. The other quantities are unchecked. Measured with Dy alone, in other stacks: about −0.25 V from a 1 nm cap, of which an unknown share reached the interface (Van Elshocht et al., Journal of Vacuum Science and Technology B 27, 209, 2009). No measured shift was compared for Sn.", "limits": "There is no silicon channel, gate metal or fixed charge, and the layer was put at the interface by hand. The potentials have no explicit long-range electrostatics. PET-MAD's energies favour large dipoles more than r²SCAN's do, so it probably exaggerates differences between layers. The slab's free faces can set its gap. The melt's height is fixed by an assumed volume for each oxide, which the added thickness mostly repeats.", "note": "This is one small glass. Its step scatters from glass to glass by 0.6 to 1.2 V, depending on the layer, so only the mean of many is a prediction. A state's shares are as our DFT code divides it among the atoms, and another division would give other shares.", "caution": "Some of these results are doubtful; see the notes after them.", "zero_of_the_shifts": "The blank only adds HfO₂ to HfO₂, which should shift nothing, yet its vacuum step lies 0.26 ± 0.05 V from that of the stack with no layer, for an unknown cause. So the zero of these shifts is unsure by about that much, and those from the blank were mostly more negative than the measured ones. This layer's mean shift is negative from the blank and positive from the stack with no layer, so the calculation doesn't show which way it moves a threshold.", "threshold_shift_of_all_cells_V": {"mean": -0.231, "standard_error": 0.069, "cells": 121, "mean_from_the_stack_with_no_layer": 0.03}, "r2SCAN": {"vacuum_step_hafnia_less_silica_eV": 0.726, "slab_gap_eV": 2.078, "highest_filled_state_shares": {"O": 0.96, "Si": 0.0, "Hf": 0.04, "Sn": 0.0, "Dy": 0.0}, "lowest_empty_state_shares": {"O": 0.57, "Si": 0.06, "Hf": 0.01, "Sn": 0.35, "Dy": 0.01}, "threshold_shift_V": -1.522, "largest_force_left_eV_per_angstrom": 0.09, "dopants": {"Dy": {"effective_coordination_number": 5.28, "oxygen_bond_angstrom": 2.255, "share_of_its_oxygens_on_Si": 0.35, "share_of_its_oxygens_on_Hf": 0.7}, "Sn": {"effective_coordination_number": 4.93, "oxygen_bond_angstrom": 2.007, "share_of_its_oxygens_on_Si": 0.44, "share_of_its_oxygens_on_Hf": 0.56}}, "Si_O_Si_bridges": 38, "oxygens_on_one_Si": 19, "O_O_bonds": 0}, "structure_from_the_learned_potentials": {"cell_angstrom": [10.5, 10.5, 29.0], "elements": "O Si O O Si O O O Si O O O Si Si O O Si O O Si Si Si O O O O O O O Si Si O O Si O Si Si O Si O O O O O O O Si O O Si O Si O Si O Si O O O Si O O O Si O O Si Si O O O O O O Hf O O Hf O Hf O Hf O O Hf O O O O O O Hf O O Hf Hf O O Hf O Hf O O O O O O Hf Hf Hf O Hf O Hf Hf O Hf O O O O Hf O O O Hf Hf O O Hf O O O Hf O O Hf O O O Hf O O O O O O O Sn Sn O O Sn O O Dy O Sn O Dy O Dy O Dy O O", "tags": "1110100111100111100000000110110111001101000010001111101001101001000010112221222212112121221121211111221121111122211211221122122112221211122212211111111111111111111111", "positions_angstrom": [[7.097, 7.863, 13.873], [5.838, 8.855, 13.939], [6.019, 6.196, 9.092], [5.727, 4.44, 7.287], [0.712, 9.392, 14.457], [9.86, 3.636, 5.888], [4.069, 10.345, 7.626], [8.582, 8.589, 10.83], [7.616, 3.5, 12.116], [6.7, 3.706, 9.497], [0.896, 0.472, 14.34], [3.89, 1.062, 5.284], [5.192, 7.603, 6.072], [1.954, 0.78, 10.756], [0.899, 4.681, 9.855], [3.165, 5.867, 9.199], [1.542, 6.067, 9.305], [2.062, 2.992, 5.636], [9.553, 6.292, 6.046], [6.739, 4.906, 8.445], [4.602, 10.347, 6.081], [10.162, 10.208, 6.514], [0.714, 2.523, 7.824], [4.682, 3.587, 5.2], [3.867, 2.398, 7.542], [2.689, 5.36, 14.5], [8.726, 3.274, 13.295], [0.279, 1.008, 5.716], [8.7, 1.952, 9.109], [8.517, 8.656, 9.305], [3.622, 2.554, 5.923], [1.124, 7.231, 10.396], [1.439, 9.754, 10.569], [8.737, 2.61, 14.802], [6.201, 0.14, 6.248], [4.479, 6.776, 8.915], [1.47, 8.42, 11.484], [0.604, 1.657, 10.276], [4.22, 1.172, 8.568], [3.142, 1.118, 9.721], [7.399, 4.626, 5.312], [4.439, 8.884, 5.374], [8.222, 4.952, 7.759], [5.248, 6.187, 5.277], [5.809, 1.325, 9.129], [1.017, 6.368, 7.753], [5.783, 4.693, 5.695], [9.318, 7.638, 8.381], [7.431, 6.497, 16.184], [5.94, 6.141, 16.596], [2.896, 8.133, 12.126], [4.417, 7.873, 11.661], [4.526, 8.337, 14.748], [8.778, 4.847, 6.212], [3.558, 0.957, 15.206], [7.301, 9.563, 6.751], [8.658, 9.953, 5.972], [8.568, 4.412, 11.127], [0.049, 5.755, 12.812], [10.303, 7.266, 7.137], [6.318, 10.27, 14.594], [10.142, 0.188, 8.068], [4.367, 7.405, 7.442], [7.133, 2.16, 9.69], [7.586, 9.566, 8.354], [0.325, 8.695, 6.483], [10.347, 1.604, 8.835], [0.586, 2.57, 6.208], [7.256, 2.085, 11.331], [6.732, 8.081, 6.349], [5.335, 8.998, 12.359], [4.48, 7.967, 10.033], [8.742, 9.464, 21.786], [5.243, 6.741, 21.985], [1.744, 8.216, 23.371], [8.816, 6.839, 18.719], [3.485, 1.82, 23.795], [10.489, 0.379, 22.265], [5.236, 4.212, 21.789], [10.49, 5.628, 22.272], [3.89, 10.011, 17.601], [5.245, 8.215, 23.376], [9.268, 1.581, 17.322], [6.286, 8.621, 19.162], [6.991, 0.377, 22.272], [5.175, 7.418, 17.129], [6.988, 1.817, 23.8], [1.0, 3.346, 13.014], [10.493, 9.511, 23.738], [1.741, 6.741, 21.983], [10.002, 6.273, 15.18], [8.735, 4.599, 19.659], [1.739, 1.492, 21.979], [6.63, 0.755, 17.47], [8.737, 2.964, 23.376], [3.453, 1.565, 17.213], [3.552, 0.139, 20.111], [3.343, 5.592, 20.042], [5.441, 10.43, 19.144], [1.678, 8.153, 18.934], [1.737, 2.963, 23.372], [6.996, 9.511, 23.748], [2.709, 3.534, 17.966], [7.46, 2.816, 19.365], [3.492, 7.071, 23.795], [4.8, 2.884, 16.262], [4.902, 2.071, 18.695], [6.683, 2.823, 17.437], [8.856, 1.213, 19.266], [0.753, 4.818, 14.517], [10.489, 1.816, 23.796], [3.49, 5.628, 22.27], [8.742, 6.742, 21.984], [3.418, 4.578, 16.367], [1.758, 10.051, 19.476], [8.74, 1.494, 21.983], [0.412, 2.887, 17.486], [10.109, 2.93, 19.327], [3.495, 9.513, 23.746], [10.494, 7.069, 23.799], [0.062, 5.582, 20.147], [8.117, 8.497, 19.685], [5.248, 9.462, 21.79], [5.241, 1.49, 21.986], [6.959, 5.384, 20.195], [8.744, 8.215, 23.373], [6.99, 5.627, 22.273], [2.798, 6.347, 17.159], [5.119, 5.454, 15.295], [3.49, 0.378, 22.269], [6.98, 4.259, 23.75], [1.747, 9.462, 21.785], [5.599, 4.858, 17.624], [5.237, 2.965, 23.374], [7.186, 0.288, 20.174], [0.006, 0.271, 20.15], [1.714, 6.131, 19.028], [8.731, 4.214, 21.792], [6.994, 7.067, 23.8], [1.737, 4.212, 21.789], [3.51, 8.293, 16.428], [10.482, 4.259, 23.746], [3.486, 4.262, 23.747], [1.925, 3.159, 15.643], [3.914, 3.092, 13.491], [4.775, 6.336, 12.059], [2.526, 1.067, 12.185], [9.949, 3.442, 15.535], [4.556, 4.981, 13.416], [9.167, 5.965, 16.94], [0.466, 5.051, 17.536], [0.548, 8.652, 12.847], [2.232, 1.883, 13.958], [1.579, 1.093, 17.952], [8.333, 4.296, 17.639], [5.507, 1.804, 14.419], [7.258, 2.917, 15.465], [10.495, 4.256, 11.536], [8.784, 1.055, 14.641], [4.986, 4.21, 19.664], [8.842, 9.696, 18.365], [8.216, 10.225, 16.152], [1.806, 8.676, 15.388], [9.093, 7.49, 13.418], [6.289, 4.019, 12.85], [9.701, 8.987, 14.943]]}, "structure_after_r2SCAN": {"cell_angstrom": [10.5, 10.5, 29.0], "elements": "O Si O O Si O O O Si O O O Si Si O O Si O O Si Si Si O O O O O O O Si Si O O Si O Si Si O Si O O O O O O O Si O O Si O Si O Si O Si O O O Si O O O Si O O Si Si O O O O O O Hf O O Hf O Hf O Hf O O Hf O O O O O O Hf O O Hf Hf O O Hf O Hf O O O O O O Hf Hf Hf O Hf O Hf Hf O Hf O O O O Hf O O O Hf Hf O O Hf O O O Hf O O Hf O O O Hf O O O O O O O Sn Sn O O Sn O O Dy O Sn O Dy O Dy O Dy O O", "tags": "1110100111100111100000000110110111001101000010001111101001101001000010112221222212112121221121211111221121111122211211221122122112221211122212211111111111111111111111", "positions_angstrom": [[7.292, 8.041, 13.783], [5.996, 8.972, 13.719], [6.024, 6.196, 9.086], [5.727, 4.44, 7.287], [0.914, 9.395, 14.413], [9.86, 3.636, 5.888], [4.069, 10.345, 7.626], [8.65, 8.608, 10.829], [7.729, 3.524, 11.91], [6.674, 3.685, 9.474], [1.101, 0.48, 14.375], [3.89, 1.062, 5.284], [5.192, 7.603, 6.072], [1.943, 0.74, 10.704], [0.952, 4.65, 9.835], [3.191, 5.84, 9.177], [1.567, 6.039, 9.296], [2.062, 2.992, 5.636], [9.553, 6.292, 6.046], [6.739, 4.906, 8.445], [4.602, 10.347, 6.081], [10.162, 10.208, 6.514], [0.714, 2.523, 7.824], [4.682, 3.587, 5.2], [3.867, 2.398, 7.542], [2.934, 5.362, 14.298], [8.927, 3.25, 13.003], [0.279, 1.008, 5.716], [8.69, 1.957, 9.026], [8.525, 8.66, 9.31], [3.622, 2.554, 5.923], [1.192, 7.203, 10.392], [1.456, 9.72, 10.449], [8.972, 2.549, 14.509], [6.201, 0.14, 6.248], [4.479, 6.776, 8.915], [1.562, 8.426, 11.425], [0.584, 1.634, 10.279], [4.22, 1.172, 8.568], [3.11, 1.154, 9.68], [7.399, 4.626, 5.312], [4.439, 8.884, 5.374], [8.222, 4.952, 7.759], [5.248, 6.187, 5.277], [5.806, 1.308, 9.098], [1.017, 6.368, 7.753], [5.783, 4.693, 5.695], [9.318, 7.638, 8.381], [7.812, 6.251, 15.688], [6.293, 6.133, 16.181], [3.014, 8.219, 12.045], [4.519, 7.945, 11.553], [4.647, 8.428, 14.423], [8.778, 4.847, 6.212], [3.806, 1.003, 14.971], [7.301, 9.563, 6.751], [8.658, 9.953, 5.972], [8.67, 4.4, 10.892], [0.13, 5.7, 12.746], [10.303, 7.266, 7.137], [6.445, 10.39, 14.367], [10.142, 0.188, 8.068], [4.367, 7.405, 7.442], [7.136, 2.137, 9.63], [7.586, 9.566, 8.354], [0.325, 8.695, 6.483], [10.347, 1.604, 8.835], [0.586, 2.57, 6.208], [7.302, 2.06, 11.257], [6.732, 8.081, 6.349], [5.532, 9.055, 12.122], [4.483, 8.037, 9.926], [8.918, 9.464, 21.48], [5.419, 6.742, 21.679], [1.919, 8.216, 23.065], [8.946, 6.859, 18.425], [3.66, 1.82, 23.489], [10.665, 0.379, 21.959], [5.412, 4.212, 21.482], [10.665, 5.628, 21.966], [4.139, 10.038, 17.328], [5.421, 8.215, 23.069], [9.413, 1.565, 17.025], [6.419, 8.613, 18.873], [7.166, 0.378, 21.966], [5.641, 7.506, 16.625], [7.164, 1.817, 23.494], [1.22, 3.362, 12.895], [10.669, 9.511, 23.432], [1.916, 6.741, 21.677], [10.4, 6.383, 15.073], [8.898, 4.572, 19.406], [1.915, 1.492, 21.673], [6.875, 0.768, 17.244], [8.913, 2.964, 23.07], [3.672, 1.633, 16.972], [3.707, 0.154, 19.82], [3.566, 5.644, 19.784], [5.589, 10.43, 18.908], [1.855, 8.149, 18.692], [1.913, 2.963, 23.066], [7.172, 9.511, 23.442], [3.221, 3.668, 17.831], [7.65, 2.82, 19.088], [3.668, 7.072, 23.489], [5.073, 2.909, 15.992], [5.141, 2.046, 18.425], [6.93, 2.803, 17.156], [9.004, 1.172, 18.983], [1.004, 4.837, 14.439], [10.665, 1.817, 23.49], [3.666, 5.628, 21.964], [8.918, 6.742, 21.678], [3.76, 4.642, 16.2], [1.918, 10.042, 19.227], [8.915, 1.494, 21.676], [0.512, 2.827, 17.235], [10.288, 2.874, 19.073], [3.671, 9.514, 23.44], [10.67, 7.069, 23.493], [0.248, 5.57, 19.8], [8.242, 8.516, 19.41], [5.424, 9.462, 21.484], [5.416, 1.49, 21.68], [7.138, 5.384, 19.884], [8.92, 8.215, 23.066], [7.166, 5.627, 21.967], [3.169, 6.425, 16.966], [5.381, 5.468, 14.956], [3.666, 0.378, 21.963], [7.156, 4.26, 23.443], [1.922, 9.463, 21.479], [5.893, 4.922, 17.283], [5.413, 2.966, 23.068], [7.372, 0.249, 19.886], [0.159, 0.248, 19.844], [1.952, 6.132, 18.773], [8.907, 4.214, 21.485], [7.17, 7.068, 23.494], [1.913, 4.212, 21.483], [3.817, 8.317, 16.199], [10.658, 4.26, 23.439], [3.662, 4.263, 23.44], [2.214, 3.148, 15.55], [4.054, 3.084, 13.158], [4.883, 6.391, 11.871], [2.543, 0.926, 12.13], [10.177, 3.392, 15.232], [4.656, 4.978, 13.16], [9.463, 5.97, 16.741], [0.808, 5.007, 17.172], [0.675, 8.67, 12.796], [2.398, 1.887, 13.836], [1.796, 1.182, 17.712], [8.686, 4.24, 17.356], [5.692, 1.9, 14.123], [7.509, 2.865, 15.176], [10.542, 4.186, 11.511], [9.022, 1.004, 14.302], [5.163, 4.219, 19.338], [8.988, 9.677, 18.072], [8.33, 10.234, 15.861], [2.046, 8.661, 15.273], [9.268, 7.467, 13.432], [6.452, 4.085, 12.676], [9.918, 8.972, 14.915]]}, "notes_on_the_results": {"known_limit": "Where our DFT code holds a lanthanide's 4f shell in the core, it uses pslibrary's PAW files with an added f projector. That projector was set by agreement with VASP, so a repeat in VASP isn't wholly independent. "}, "run_times": ["melt and quench of 2 cells with the learned potential PET-MAD, 64 runs (166 atoms): 2,540 to 7,335 s each on 4 vCPUs (AMD EPYC, Intel Xeon).", "r²SCAN relaxation in our DFT code, 127 runs (166 atoms): 110 to 2,167 s each on 16 vCPUs (AMD EPYC, Intel Xeon).", "HSE06 single point in our DFT code, 3 runs (166 atoms): 571 to 743 s each on 16 vCPUs (AMD EPYC)."]}